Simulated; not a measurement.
{"formula": "In3Se", "space_group": "R-3m", "property": "plasma frequency and Fermi velocity", "method": {"name": "r²SCAN+rVV10", "program": "The DFT code and BoltzTraP2 26.3.1", "known_error": "In our tests on 28 metals, its plasma frequencies missed the measured ones by 13% in the median and were mostly too high, most of all in the magnets Fe and FeSn, at 1.7 and 2.6 times the measured."}, "notes": ["BoltzTraP2 interpolated the bands from 264 irreducible k-points. The sums over the Fermi surface are at 300 K, without spin–orbit coupling. The plasma frequency is Drude's, unscreened. All electrons are taken to have one mean free path λ, which isn't calculated. Correlations that make electrons heavier are left out."], "structure": {"cell": {"a": 3.943, "c": 23.281}, "sites": [["In", "3a", 0, 0, 0], ["In", "6c", 0, 0, 0.2441], ["Se", "3b", 0, 0, 0.5]], "relaxed_in": "r²SCAN+rVV10", "starting_structure": "a calculated one from the Alexandria database"}, "values": {"plasma_frequency_eV": 5.83, "rms_fermi_velocity_1e5_m_per_s": 9.89, "resistivity_times_mean_free_path_1e-16_ohm_m2": 14.9, "lowest_plasma_frequency_eV": 5.75, "highest_plasma_frequency_eV": 5.87, "resistivity_times_mean_free_path_along_best_axis_1e-16_ohm_m2": 14.3, "resistivity_times_mean_free_path_along_worst_axis_1e-16_ohm_m2": 15.3}, "ground_state": {"method": "r²SCAN+rVV10", "program": "dft", "energy_above_hull_meV_per_atom": 50, "magnetic_order": "none"}, "notes_on_the_results": {"notes": ["The plasma frequency is 5.87 eV in the ab plane and 5.75 along c, with a root mean square of 5.83. On their own k-mesh, these sums have 0.35 states per eV and atom at the Fermi level.", "The resistivity times λ is 15.3 × 10⁻¹⁶ Ω m² in the ab plane and 14.3 along c, with a harmonic mean of 14.9."]}, "run_times": {"this_property": ["r²SCAN+rVV10 single point with band energies, 3 runs (4 atoms, 400 k-points): from 10 s (bands at 80 k-points) to 14 s (bands at 320 k-points) on 4 vCPUs (AMD EPYC), summing to 36 s.", "BoltzTraP2, band interpolation and Boltzmann transport, 2 runs (4 atoms, 4 bands): 9 s (264 irreducible k-points) and 10 s (80 irreducible k-points) on 4 vCPUs (AMD EPYC).", "Together these used 3.7 vCPU-minutes."]}}